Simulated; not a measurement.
{"formula": "SrBe3O4", "space_group": "P-62c", "property": "point defect", "of": {"defect": "Cr on Be's site", "site_is_one_of": [["Be", "2a", 0, 0, 0], ["Be", "4f", "1/3", "2/3", 0.5711]]}, "method": {"name": "r²SCAN supercell at one k-point, searched from several starting structures in PBEsol, corrected for its size, and set against HSE06's band edges", "program": "VASP 6.6.1, with our DFT code for the band edges and the permittivity, and pydefect 0.10.1 for the correction", "known_error": "Twenty-nine levels of Ti to Cu, nearly all in tetrahedral semiconductors, were 0.2 eV from measured ones on average, but both in gaps of over 3.5 eV were 0.8 too high; formation energies were 0.5 eV off for Schottky and Frenkel pairs, nearly all in halides, and a like calculation of neutral oxygen vacancies was 0.8 eV off."}, "notes": ["Charges from +4 to −4 were calculated, in a supercell of 112 atoms whose images lie 10.0 Å apart. There, at one mean-value k-point, away from Γ, VASP relaxed 44 defect structures with PBEsol, and then, with r²SCAN, the best at each charge that the defect held. A relaxation stops, often at its first step in the second functional, once it is predicted to gain under 4 meV more in the first or 8 meV in the second, and that gain is counted. One that runs out of steps may have up to 50 meV left. The size correction (after Kumagai and Oba) uses a static permittivity of 8.0 to 8.8 by axis.", "Only the nearest neighbours are listed, so longer bonds may be left out.", "The remaining notes are on the crystal's structure and ground state.", "The gap in r²SCAN is typically 20 to 30% too narrow, by our tests."], "caution": "Some of these results are doubtful; see the notes after them.", "structure": {"cell": {"a": 4.587, "c": 8.917}, "sites": [["Sr", "2c", "1/3", "2/3", 0.25], ["Be", "2a", 0, 0, 0], ["Be", "4f", "1/3", "2/3", 0.5711], ["O", "2d", "2/3", "1/3", 0.25], ["O", "6g", 0.3344, 0, 0]], "relaxed_in": "r²SCAN", "starting_structure": "a measured one from the Crystallography Open Database"}, "values": {"stable_charges": null, "transition_levels": null, "formation_energy_with_fermi_level_at_valence_band_top_eV": null, "formation_energy_with_fermi_level_in_mid_gap_eV": null}, "ground_state": {"method": "r²SCAN", "program": "our DFT code", "energy_above_hull_meV_per_atom": 0, "magnetic_order": "none"}, "notes_on_the_results": {"notes": ["The band edges are HSE06's, by our DFT code, 5.7 eV apart. Aligned by the mean electrostatic potential, HSE06's valence-band top lies 0.81 eV below r²SCAN's, and its conduction-band bottom 0.27 eV above r²SCAN's, whose gap is 4.65 eV with the supercell's settings. Unless it is said below, a deep level stays put while those edges move, so its depth changes by that edge's shift.", "The defect's levels aren't settled, since at a charge of +4, +3, +2 and −4 a run didn't finish or didn't settle.", "The study goes on without counting those runs of the defect, so none of the numbers below is settled. As the Fermi level rises through the gap, the defect's charge goes from +3 to +1, then 0, then −1. (+3/+1) lies 1.31 eV above the valence-band top and 4.41 eV below the conduction-band bottom. It takes more than one electron at once (negative U), and there the charge +2 lies 0.43 eV higher. (+1/0) lies 3.37 eV above the valence-band top and 2.36 eV below the conduction-band bottom. (0/−1) lies 4.74 eV above the valence-band top and 0.99 eV below the conduction-band bottom.", "At a charge of +3, with one unpaired electron and 87% of the atoms' spin on one Cr, it has 4 O at 1.63 to 1.74 Å, where Be had 3 O at 1.53 Å, and lies 0.5 Å off the site, and one O atom has moved 2.2 Å off its site. At a charge of +1, with three unpaired electrons and 94% of the atoms' spin on one Cr, it has 3 O at 1.74 Å, where Be had 3 O at 1.53 Å. At a charge of 0, with four unpaired electrons and 95% of the atoms' spin on one Cr, it has 3 O at 1.84 Å, where Be had 3 O at 1.53 Å. At a charge of −1, with three unpaired electrons and 95% of the atoms' spin on one Cr, it has 3 O at 1.83 to 1.86 Å, where Be had 3 O at 1.53 Å.", "Formation energy, not settled: 2.39 eV with the Fermi level in mid-gap (−3.09 eV at the valence-band top and 1.91 eV at the conduction-band bottom), under the conditions of growth that favour the defect most, with chemical potentials, counted from the elements at 0 K, of 0.00 eV for Cr and −1.72 eV for Be, in equilibrium with elemental Cr and solid SrCr₂O₄ from the Materials Project. Where the energy is below zero, the defect would form until it had moved the Fermi level.", "At a charge of 0 the defect can capture a hole from the valence-band top, which frees 3.37 eV. Its luminescence isn't settled, since its levels aren't, so these numbers are only for information. The atoms then move, by 2.2 amu^½ Å in mass-weighted distance, and give 1.35 eV to phonons, so the emission peaks at 2.01 eV. Of that relaxation, 0.39 eV is the correction for the cell's size, mostly for the ions' polarisation beyond it. The motion and its forces are only those within the cell. By the forces that set off that motion, the phonons' mean energy is 82 meV, and so the Huang–Rhys factor is 16. That makes the band 0.79 eV wide at half its height in the cold, and 0.82 eV at 300 K. The two states' parabolas cross 0.75 eV up, which is the classical barrier to capture without light. Any error in HSE06's gap passes into these energies.", "At a charge of +4, +3, +2, 0 and −4 at least one starting structure didn't settle, or rearranged the whole cell, and is left out. It didn't settle on every site, so a lower one may have been missed. Where Cr has a partly filled d or f shell, its levels are less sure, since r²SCAN misplaces such a shell. The spin isn't settled, since with two unpaired electrons the charge of 0 lies only about 0.01 eV higher than with four."]}, "run_times": {"this_property": ["Our DFT code, r²SCAN single point (16 atoms, 75 k-points): 10 s on 4 vCPUs (AMD EPYC).", "Our DFT code, HSE06 single point with band energies (16 atoms, 48 k-points, bands at 1 k-point): 12 s on 16 vCPUs (AMD EPYC).", "Our DFT code, r²SCAN single point with band energies (16 atoms, 196 k-points, bands at 4 k-points): 14 s on 4 vCPUs (Intel Xeon).", "Our DFT code, r²SCAN DFPT Γ-point phonons, permittivity and Born charges with their ground state (16 atoms, 75 k-points, further k-points of its own for the field's response): 21 s on 16 vCPUs (AMD EPYC).", "pydefect, finite-size charge corrections, 46 runs: 2 to 3 s each on 4 vCPUs, summing to 2.1 min.", "Its runs, timed or not, include those on the perfect crystal, and any on an element, but not those behind its hull of competing phases."]}}